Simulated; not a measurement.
{"formula": "LaSnSb2", "space_group": "C222_1", "property": "optical response and colour of a metal", "method": {"name": "r²SCAN+rVV10", "program": "dft", "known_error": "In our tests on 21 metals, its reflectance near 633 nm missed the measured one by 4 percentage points in the median, but by 19 to 28 in copper, TiN and AuAl₂, and in an earlier test by 38 in VN."}, "notes": ["The spectrum is that of independent particles, without local fields or spin–orbit coupling. The free electrons' damping isn't calculated, but taken as 0.1 eV. The transitions between bands are smeared by 0.1 eV, and their lifetimes, which would smooth peaks and dips, are left out.", "A reflectance is a flat surface's at normal incidence, and the colour is that of its mirror reflection in daylight. They and ε are means over polarisations. The film is free-standing and has that mean ε, and the sunlight is AM1.5G. The sphere is far smaller than the wavelength, and a value for a range is a mean over photon energy. The dip is the lowest clear local minimum from 390 to 750 nm, and its place is only rough.", "r²SCAN+rVV10 misplaces the f levels of La, so the transitions from or to them are unreliable.", "The lowest plasmon is taken as the first energy at which ε₁ rises through zero with an ε₂ under 2, or under 5 if that zero is sharp. The strongest peak of energy loss can lie far higher. Over 8 eV ε₁ often grazes zero, so the plasmon can be many eV wide, and another zero could have counted. Its energy hasn't been tested against measurement."], "values": {"unscreened_plasma_energy_of_free_electrons_eV": 3.45, "least_unscreened_plasma_energy_over_polarisations_eV": 1.54, "polarisation_of_plasmon_and_onset": "along c", "lowest_plasmon_eV": 14.27, "interband_onset_eV": null, "reflectance_percent": {"450 nm": 53, "550 nm": 56, "633 nm": 54, "650 nm": 54}, "permittivity_at_633_nm": {"ε1": 3.7, "ε2": 24}, "dip_in_reflectance": {"wavelength_nm": 420, "reflectance_percent": 52}, "interband_ε2": {"0.5 eV": 65, "0.75 eV": 29, "1 eV": 18, "1.25 eV": 18, "1.5 eV": 22, "2 eV": 24, "3 eV": 17, "5 eV": 7.8}, "colour_CIELAB": {"L*": 79, "a*": -1, "b*": 2, "C*": 2}, "sunlight_absorbed_by_an_opaque_piece_percent": 41, "daylight_through_a_10_nm_film_percent": 20, "width_of_hyperbolic_range_eV": 0.32, "absorption_of_a_small_sphere_in_water_um2_per_um3": {"400 to 700 nm": 13, "700 to 1350 nm": 5.5}, "mean_interband_ε2_from_800_to_2500_nm": 25}, "structure": {"cell": {"a": 4.52, "b": 23.266, "c": 4.522}, "sites": [["La", "4b", 0, 0.1422, 0.25], ["Sn", "4a", 0.2125, 0, 0], ["Sb", "4b", 0, 0.395, 0.25], ["Sb", "4b", 0, 0.75, 0.25]], "relaxed_in": "r²SCAN+rVV10", "starting_structure": "a calculated one, made by putting other elements into a structure from the Materials Project or the Crystallography Open Database and relaxing it with the learned potential PET-OMat"}, "ground_state": {"method": "r²SCAN+rVV10", "program": "dft", "energy_above_hull_meV_per_atom": 66, "magnetic_order": "none"}, "notes_on_the_results": {"notes": ["The free electrons' plasma energy is 3.45 eV (3.8 along a, 1.5 along b and 4.4 along c). The plasmon is given for light polarised along c, where the crystal conducts best. That polarisation's ε₁ first rises through zero at 1.60 eV, but with an ε₂ of 19 that is too damped to count as a plasmon. The lowest zero that is sharp, or has little loss, is the plasmon at 14.27 eV.", "Up to 8 eV, the mean ε₂ of the transitions between bands has a local peak of 24 at 2.0 eV. For light polarised along c, the ε₂ of the transitions between bands is already over 1 at 0.3 eV, the lowest energy that is looked at, so no onset is given. A clear window, in which it stays under 1 just above the plasmon, is looked for only where the plasmon lies under 5 eV.", "At 633 nm, by axis, ε is 2.2 + 20i along a, 9.4 + 30i along b and −0.54 + 20i along c. Depending on the polarisation, it reflects 52% along a, 56% along b and 55% along c, a contrast of 4 points.", "The absorption of a small sphere of it in water has no strong, clear peak between 0.5 and 5 eV, but rises to 67 μm² per μm³ by 5 eV. The sphere's plasmon needs ε₁ near −3.5 and a small ε₂.", "From 0.79 eV to 1.11 eV the crystal is hyperbolic: ε₁ is negative for one polarisation and positive for another, and in both larger in size than ε₂. The loss matters least at 1.04 eV, where ε is −22 + 17i along a, 22 + 17i along b and −21 + 20i along c. Its lower end is set by the positive ε₁, and just beyond it ε is 18 + 18i along b. Its upper end is set by the negative ε₁, and just beyond it ε is −16 + 16i along a."]}, "run_times": {"this_property": ["r²SCAN+rVV10 single point with independent-particle optics (8 atoms, 240 k-points, 145 bands, k·p interpolation between the k-points): 4.0 min on 4 vCPUs (AMD EPYC)."]}}